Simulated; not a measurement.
{"formula": "FeAl", "space_group": "R-3m", "property": "Bader charges", "method": {"name": "r²SCAN, with Bader's analysis of the density", "program": "our DFT code", "known_error": "In our tests on over 100 crystals, our DFT code's and VASP's mean charges of an element differed by 0.01 e in the median, and by about 0.3 e at most, in perchlorates, where our DFT code's match a calculation with all the electrons."}, "notes": ["Sites are numbered by element in the order of the structure's list, and are given only where an element's atoms differ by 0.05 e or more.", "A Bader charge is not an oxidation state: in a salt it's usually smaller, and in an alloy it also counts how the atoms share the space.", "Our own script averages the atoms' charges, and gives any maximum of the density on a bond between two like atoms of a non-metal or metalloid to those atoms.", "Electrons between the atoms, as in an electride, count as an atom's unless the density has a maximum there.", "The remaining notes are on the crystal's structure and ground state.", "r²SCAN puts the magnetic metals Cr, Fe and Co too low in energy beside many of their compounds, so one that has been made can seem unstable, most of all where that element is among its competing phases.", "r²SCAN can give a metal moments that are too large, or that the real one lacks, and can choose the wrong order."], "caution": "The crystal's structure or ground state is in some doubt; see the notes after the results.", "values": {"mean_charges_e": {"Fe": -1.05, "Al": 1.05}, "charges_of_unlike_sites_e": {"Fe1": -1.38, "Fe2": -0.81, "Fe3": -1.24, "Al1": 1.75, "Al2": 0.98, "Al3": 1.01}, "mean_basin_volumes_Å3": {"Fe": 16.2, "Al": 10.1}}, "structure": {"cell": {"a": 12.474, "c": 7.613}, "sites": [["Fe", "3a", 0, 0, 0], ["Fe", "18h", 0.0732, 0.9268, 0.2514], ["Fe", "18h", 0.1148, 0.8852, 0.5761], ["Al", "3b", 0, 0, 0.5], ["Al", "18f", 0.3844, 0, 0], ["Al", "18h", 0.1162, 0.8838, 0.9233]], "relaxed_in": "r²SCAN", "starting_structure": "a guess, made by putting other elements into another crystal's structure, and relaxing or resizing it with learned potentials"}, "ground_state": {"method": "r²SCAN", "program": "our DFT code", "energy_above_hull_meV_per_atom": 11, "magnetic_order": "ferromagnetic", "kind_of_order_is_decided_in_this_method": false}, "notes_on_the_results": {"notes": ["The remaining notes are on the crystal's structure and ground state.", "The magnetic order is undecided, since the lowest states are too close to rank with confidence."]}, "run_times": {"this_property": ["Our DFT code, r²SCAN single point with Bader charges (26 atoms, 256 k-points, spin-polarised): 81 s on 16 vCPUs (AMD EPYC)."]}}